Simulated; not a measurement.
{"material": "amorphous Hf₅₈Sr₃₁Ta₁₁ oxide", "nominal_atomic_percent": {"Hf": 21.13, "O": 63.57, "Sr": 11.29, "Ta": 4.01}, "how_its_cells_were_made": "The learned potential PET-MAD-S 1.6 cooled 6 melts of about 99 atoms (starting temperature 4300 to 4500 K) at 94 to 99 K/ps, with its pressure corrected to DFT's, to 45% of their starting temperature, and then to 300 K in a few ps. VASP, in r²SCAN+rVV10 without spin, then relaxed each glass's atoms and volume at 0 K. Springs kept the hot anions from pairing. So fast a quench leaves more disorder than a real glass has, and the composition may really crystallise or unmix.", "cells": 6, "density": {"method": "The volume that VASP's r²SCAN+rVV10 gave after the learned potential's quench.", "known_error": "It was 4% from the measured density (root mean square) in 45 oxide glasses and dense films.", "g_per_cm3": 7.72}, "thermal_conductivity": {"method": "Calculated by the harmonic theory of Allen and Feldman, in r²SCAN+rVV10 without spin, by our plane-wave PAW DFT code. That relaxed each cell's atoms again at its volume, to 0.003 eV/Å, and found its force constants by perturbation theory, at 500 eV and Γ. They were interpolated to 4×4×4 wavevectors, with the long-ranged forces of the Born charges. A mode's diffusivity sums its couplings to the others by the heat flux, and we gave that sum's delta function a Gaussian's standard deviation of 0.95 to 1 meV, which is four spacings of the lower half of the modes. The modes have Bose–Einstein statistics, and the structure is frozen at every temperature. Anharmonicity, the long free paths of sound waves, any electrons' heat and a film's interfaces are left out.", "known_error": "It usually reads low, and it failed its check on films. For about 55 bulk oxide glasses at room temperature, it gave a median 0.8 of the measured value, and 0.65 to 1.1 for eight in ten. About a quarter of those were measured as diffusivities, which we multiplied by our own heat capacities. For 19 oxide and nitride films the median was 0.8 too, but that range was 0.5 to 1.6, and it predicted the changes between one laboratory's films no better than assuming none. In–Zn and In–Ga–Zn oxides read 0.45 to 0.75, and no oxide of Hf or Zr could be checked. Other temperatures are nearly unchecked, and the cold values can be much lower still, as Si₃N₄'s was at 100 K.", "numerical_tests": "In tests on three to fourteen oxide cells each, other k-points, a higher cutoff or HSE06 moved the value at 300 K by under 2%. Twice the atoms moved Al₂O₃'s by 2%, and SiO₂'s by −1 ± 8%. VASP's force constants, with our own sum, agreed within 3% in two cells.", "cautions": ["Some of these results are doubtful; see the notes after them."], "at_300_k_w_per_m_k": 0.707, "its_standard_error_over_the_cells": 0.01, "by_cell_at_300_k_w_per_m_k": {"1": 0.761, "2": 0.697, "3": 0.669, "4": 0.691, "5": 0.689, "6": 0.738}, "thermal_diffusivity_at_300_k_mm2_per_s": 0.306, "by_temperature_w_per_m_k": {"100 K": 0.384, "150 K": 0.507, "200 K": 0.597, "250 K": 0.662, "300 K": 0.707, "400 K": 0.764, "500 K": 0.795, "600 K": 0.814}, "notes_on_the_results": {"cautions": ["In cell 6, some interpolated modes away from Γ are imaginary, and are left out."]}}, "minimum_thermal_conductivity": {"method": "Cahill and Pohl's formula, for comparison, with the speeds of sound from Voigt's averages of VASP's r²SCAN+rVV10 elastic constants. For those a learned potential proposed how the ions follow a strain.", "known_error": "For about 75 oxides and nitrides, the value at 300 K was a median 1.0 times the measured one, and 0.7 to 1.6 for eight in ten. Such cells' Young's moduli average about a fifth under the measured ones, so the speeds are probably a tenth low.", "longitudinal_and_transverse_speeds_km_per_s": [4.39, 2.29], "at_300_k_w_per_m_k": 0.79, "at_high_temperature_w_per_m_k": 0.86}, "thermodynamics": {"method": "Our harmonic sums over the same r²SCAN+rVV10 modes of our DFT code, at constant volume.", "known_error": "They weren't checked against measurements. They leave out anharmonicity, expansion, the glass transition and the configurational entropy.", "heat_capacity_j_per_g_k": {"100 K": 0.138, "150 K": 0.197, "200 K": 0.242, "250 K": 0.275, "300 K": 0.299, "400 K": 0.329, "500 K": 0.346, "600 K": 0.357}, "vibrational_entropy_at_300_k_j_per_k_and_mole_of_atoms": 22.3, "zero_point_energy_mev_per_atom": 63.0}, "vibrations": {"method": "Our sums over the same harmonic r²SCAN+rVV10 modes and Allen–Feldman diffusivities of our DFT code, with the cells pooled. A participation ratio is 1 where all atoms share a mode's energy equally.", "known_error": "They weren't checked against measurements. In four cells of various glasses, VASP's wavenumbers agreed within about 5 cm⁻¹ (root mean square). So small a cell describes the lowest band poorly, and overstates a localised mode's participation ratio.", "columns": ["per cent of the modes", "their mean diffusivity in mm²/s", "per cent of the conductivity at 300 K", "their mean participation ratio at Γ", "per cent of the infrared intensity at Γ, by the Born charges of every cell"], "by_wavenumber_per_cm": {"0 to 50": [2.6, 0.677, 7.5, 0.21, 0.2], "50 to 100": [10.0, 0.437, 18.1, 0.26, 1.0], "100 to 150": [11.7, 0.363, 17.3, 0.28, 2.3], "150 to 200": [10.0, 0.291, 11.5, 0.33, 3.9], "200 to 250": [8.2, 0.22, 6.9, 0.35, 5.5], "250 to 300": [6.8, 0.22, 5.4, 0.31, 10.4], "300 to 350": [6.7, 0.257, 5.9, 0.29, 15.1], "350 to 400": [6.4, 0.276, 5.7, 0.29, 12.3], "400 to 450": [6.4, 0.275, 5.3, 0.29, 11.1], "450 to 500": [6.1, 0.268, 4.5, 0.25, 8.6], "500 to 550": [5.7, 0.246, 3.6, 0.25, 9.7], "550 to 600": [5.4, 0.245, 3.1, 0.22, 7.4], "600 to 650": [3.8, 0.263, 2.1, 0.21, 5.2], "650 to 700": [2.9, 0.251, 1.4, 0.21, 2.9], "700 to 750": [2.9, 0.234, 1.1, 0.19, 1.7], "750 to 800": [2.6, 0.126, 0.5, 0.12, 1.5], "800 to 850": [1.1, 0.043, 0.1, 0.06, 0.9], "850 to 900": [0.4, 0.028, 0.0, 0.05, 0.2], "900 to 950": [0.1, 0.002, 0.0, 0.02, 0.0]}}, "dielectric_response": {"method": "Perturbation theory in r²SCAN+rVV10 by our DFT code, on a shifted 2×2×2 mesh, with the ions' part from the harmonic modes at Γ. One soft mode can dominate that part in a cell, so these are medians over every cell.", "known_error": "These weren't themselves checked against measurements. In 356 oxide cells both constants were a median 2% above those of a method in VASP, whose static constant erred by about 25% against measured oxides. That one was 1.6 to 1.8 times too high for five of nine films with much La or Zr, and only 0.4 to 0.6 of the four highest measured constants, those of Nb₂O₅, SrTa₂O₆, LaLuO₃ and a bismuth borate.", "electronic_dielectric_constant": 3.86, "static_dielectric_constant": 17.5, "mean_born_charges_e": {"Hf": 4.74, "O": -2.37, "Sr": 2.6, "Ta": 5.4}}, "run_times": ["r²SCAN+rVV10 relaxation, perturbation theory with a field and Allen–Feldman sums in our DFT code, 6 runs (99 to 101 atoms): 787 to 1,123 s each on 16 vCPUs (AMD EPYC)."]}